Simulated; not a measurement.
{"series": "recombinative desorption, as the cover of the other sites changes (reaction: H* + H* → H₂(g); crystal: Ge₀.₈₇₅Sn₀.₁₂₅; face: (001)-2×1; strain: that of growth on Ge; at the two atoms of one dimer (Ge–H and Ge–H))", "what_changes": "the cover of the other sites", "about": "These values are gathered from the members' own records, and the series may have further members that aren't given here. A pair of members is compared in the methods that have both. The methods disagree on it if two put it in opposite orders, each by more than any stated margin, and it's otherwise too close to tell if one is within that margin. Signs are counted likewise. A percentage is null where the mean size is within the margin. Agreement between methods doesn't show that they're right.", "quantities": [{"quantity": "the barrier from the lowest earlier minimum on the surface to the saddle, in eV", "methods_and_checks": ["Plane-wave PAW DFT on slabs in the DFT code, with no zero-point terms. A learned potential proposed the structures, r²SCAN+rVV10 converged them, and any other method is a single point on those. This sort of step missed our check against measurements. Against 6 measured barriers to the desorption of H₂ from Si, Ge and diamond, and of HCl and HBr from Ge, with zero-point terms added and the lowest of our mechanisms for each, r²SCAN+rVV10 was off by 0.33 eV on average (15% of their mean size), and too high in 4. On the same structures the error was 0.34 eV (15%) in HSE06-D3(BJ), 0.43 eV (19%) in rev-vdW-DF2, 0.49 eV (21%) in RPBE. Of 8 differences over 0.3 eV between those cases, r²SCAN+rVV10 had the right sign in 8, and was off by 0.63 eV (39%) on average. Most of the references rest on desorption peaks with an assumed prefactor, and are uncertain by about 15%. The largest misses, on diamond, are each for one mechanism. RPBE has no dispersion term, so can put a state that dispersion binds, as it does a large adsorbed molecule, far too high. The methods' agreement is therefore also counted without it."], "members": [{"member": "H", "r²SCAN+rVV10": 2.07, "HSE06-D3(BJ)": 2.11, "rev-vdW-DF2": 1.79, "RPBE": 1.85}, {"member": "none", "note": "Its own record lists a doubt.", "r²SCAN+rVV10": 1.95, "HSE06-D3(BJ)": 1.95, "rev-vdW-DF2": 1.67, "RPBE": 1.71}], "agreement": {"margin": 0.03, "all methods but RPBE": {"on_each_member's_sign": {"agree": 2, "disagree": 0}, "on_each_pair's_order": {"agree": 1, "disagree": 0}}, "all methods": {"on_each_member's_sign": {"agree": 2, "disagree": 0}, "on_each_pair's_order": {"agree": 1, "disagree": 0}}, "HSE06-D3(BJ) against r²SCAN+rVV10": {"on_each_member's_sign": {"agree": 2, "disagree": 0}, "on_each_pair's_order": {"agree": 1, "disagree": 0}, "mean_difference": 0.02, "mean_absolute_difference_as_percent_of_the_mean_size": 1.0, "mean_absolute_difference_in_changes_between_members_as_percent_of_their_mean_size": 33.3}, "rev-vdW-DF2 against r²SCAN+rVV10": {"on_each_member's_sign": {"agree": 2, "disagree": 0}, "on_each_pair's_order": {"agree": 1, "disagree": 0}, "mean_difference": -0.28, "mean_absolute_difference_as_percent_of_the_mean_size": 13.9, "mean_absolute_difference_in_changes_between_members_as_percent_of_their_mean_size": 0.0}, "RPBE against r²SCAN+rVV10": {"on_each_member's_sign": {"agree": 2, "disagree": 0}, "on_each_pair's_order": {"agree": 1, "disagree": 0}, "mean_difference": -0.23, "mean_absolute_difference_as_percent_of_the_mean_size": 11.4, "mean_absolute_difference_in_changes_between_members_as_percent_of_their_mean_size": 16.7}}}, {"quantity": "the largest rise on the whole way from the reactants to the products, any desorption included, in eV", "methods_and_checks": ["Plane-wave PAW DFT on slabs in the DFT code, with no zero-point terms. A learned potential proposed the structures, r²SCAN+rVV10 converged them, and any other method is a single point on those. This sort of step missed our check against measurements. Against 6 measured barriers to the desorption of H₂ from Si, Ge and diamond, and of HCl and HBr from Ge, with zero-point terms added and the lowest of our mechanisms for each, r²SCAN+rVV10 was off by 0.33 eV on average (15% of their mean size), and too high in 4. On the same structures the error was 0.34 eV (15%) in HSE06-D3(BJ), 0.43 eV (19%) in rev-vdW-DF2, 0.49 eV (21%) in RPBE. Of 8 differences over 0.3 eV between those cases, r²SCAN+rVV10 had the right sign in 8, and was off by 0.63 eV (39%) on average. Most of the references rest on desorption peaks with an assumed prefactor, and are uncertain by about 15%. The largest misses, on diamond, are each for one mechanism. RPBE has no dispersion term, so can put a state that dispersion binds, as it does a large adsorbed molecule, far too high. The methods' agreement is therefore also counted without it."], "members": [{"member": "H", "r²SCAN+rVV10": 2.07, "HSE06-D3(BJ)": 2.11, "rev-vdW-DF2": 1.79, "RPBE": 1.85}, {"member": "none", "note": "Its own record lists a doubt.", "r²SCAN+rVV10": 1.95, "HSE06-D3(BJ)": 1.95, "rev-vdW-DF2": 1.67, "RPBE": 1.71}], "agreement": {"margin": 0.03, "all methods but RPBE": {"on_each_member's_sign": {"agree": 2, "disagree": 0}, "on_each_pair's_order": {"agree": 1, "disagree": 0}}, "all methods": {"on_each_member's_sign": {"agree": 2, "disagree": 0}, "on_each_pair's_order": {"agree": 1, "disagree": 0}}, "HSE06-D3(BJ) against r²SCAN+rVV10": {"on_each_member's_sign": {"agree": 2, "disagree": 0}, "on_each_pair's_order": {"agree": 1, "disagree": 0}, "mean_difference": 0.02, "mean_absolute_difference_as_percent_of_the_mean_size": 1.0, "mean_absolute_difference_in_changes_between_members_as_percent_of_their_mean_size": 33.3}, "rev-vdW-DF2 against r²SCAN+rVV10": {"on_each_member's_sign": {"agree": 2, "disagree": 0}, "on_each_pair's_order": {"agree": 1, "disagree": 0}, "mean_difference": -0.28, "mean_absolute_difference_as_percent_of_the_mean_size": 13.9, "mean_absolute_difference_in_changes_between_members_as_percent_of_their_mean_size": 0.0}, "RPBE against r²SCAN+rVV10": {"on_each_member's_sign": {"agree": 2, "disagree": 0}, "on_each_pair's_order": {"agree": 1, "disagree": 0}, "mean_difference": -0.23, "mean_absolute_difference_as_percent_of_the_mean_size": 11.4, "mean_absolute_difference_in_changes_between_members_as_percent_of_their_mean_size": 16.7}}}, {"quantity": "the reaction energy, in eV", "methods_and_checks": ["Plane-wave PAW DFT on slabs in the DFT code, with no zero-point terms. A learned potential proposed the structures, r²SCAN+rVV10 converged them, and any other method is a single point on those. This sort of step missed our check against measurements. Against 6 measured barriers to the desorption of H₂ from Si, Ge and diamond, and of HCl and HBr from Ge, with zero-point terms added and the lowest of our mechanisms for each, r²SCAN+rVV10 was off by 0.33 eV on average (15% of their mean size), and too high in 4. On the same structures the error was 0.34 eV (15%) in HSE06-D3(BJ), 0.43 eV (19%) in rev-vdW-DF2, 0.49 eV (21%) in RPBE. Of 8 differences over 0.3 eV between those cases, r²SCAN+rVV10 had the right sign in 8, and was off by 0.63 eV (39%) on average. Most of the references rest on desorption peaks with an assumed prefactor, and are uncertain by about 15%. The largest misses, on diamond, are each for one mechanism. RPBE has no dispersion term, so can put a state that dispersion binds, as it does a large adsorbed molecule, far too high. The methods' agreement is therefore also counted without it."], "members": [{"member": "H", "r²SCAN+rVV10": 1.28, "HSE06-D3(BJ)": 1.29, "rev-vdW-DF2": 0.83, "RPBE": 0.7}, {"member": "none", "note": "Its own record lists a doubt.", "r²SCAN+rVV10": 1.2, "HSE06-D3(BJ)": 1.16, "rev-vdW-DF2": 0.77, "RPBE": 0.64}], "agreement": {"margin": 0.03, "all methods but RPBE": {"on_each_member's_sign": {"agree": 2, "disagree": 0}, "on_each_pair's_order": {"agree": 1, "disagree": 0}}, "all methods": {"on_each_member's_sign": {"agree": 2, "disagree": 0}, "on_each_pair's_order": {"agree": 1, "disagree": 0}}, "HSE06-D3(BJ) against r²SCAN+rVV10": {"on_each_member's_sign": {"agree": 2, "disagree": 0}, "on_each_pair's_order": {"agree": 1, "disagree": 0}, "mean_difference": -0.015, "mean_absolute_difference_as_percent_of_the_mean_size": 2.0, "mean_absolute_difference_in_changes_between_members_as_percent_of_their_mean_size": 62.5}, "rev-vdW-DF2 against r²SCAN+rVV10": {"on_each_member's_sign": {"agree": 2, "disagree": 0}, "on_each_pair's_order": {"agree": 1, "disagree": 0}, "mean_difference": -0.44, "mean_absolute_difference_as_percent_of_the_mean_size": 35.5, "mean_absolute_difference_in_changes_between_members_as_percent_of_their_mean_size": 25.0}, "RPBE against r²SCAN+rVV10": {"on_each_member's_sign": {"agree": 2, "disagree": 0}, "on_each_pair's_order": {"agree": 1, "disagree": 0}, "mean_difference": -0.57, "mean_absolute_difference_as_percent_of_the_mean_size": 46.0, "mean_absolute_difference_in_changes_between_members_as_percent_of_their_mean_size": 25.0}}}]}